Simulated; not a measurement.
{"formula": "ZrS2", "space_group": "P2_1/m", "property": "orbital make-up of the electronic states", "method": {"name": "r²SCAN, with Löwdin's projections of the states", "program": "our DFT code", "known_error": "In our tests on 61 crystals, our DFT code and VASP agreed within 0.05 eV on a centre and 1 point on a share nine times in ten, but another choice of orbitals often changes a share by 10 to 60% of itself, and typically moves a centre by 0.1 eV, or by 0.3 for an early metal's d and 0.7 for a metal's p."}, "notes": ["Our DFT code projects the states on free atoms' orbitals, made orthogonal by Löwdin's method, and our own script averages over energy, so counts and shares are approximate.", "A shell's centre is the mean energy of the middle 80% of its filled states, over all its element's atoms, and its marks are the means around their 10% and 90% points. Its count includes its share of the bonds, so a formally empty shell has one too.", "Energies are from the valence-band top, and states are counted down to −17 eV. A shell may have gaps between its marks, so its centre is a mean and needn't be a level. Weight in a distant band can pull a mark far out, and the centre too.", "The shares of the highest filled and the lowest empty state are means over any states that are degenerate with them. Those within 0.3 eV can differ, since a flatter band nearby can outweigh that state.", "The rest of the states lies in shells that aren't named, such as most elements' outer s, or in no orbital, as between the atoms. Most metals' empty p shells aren't projected on, so their neighbours' counts and shares take in part of that weight.", "The remaining notes are on the crystal's structure and ground state.", "The gap in r²SCAN is typically 20 to 30% too narrow, by our tests."], "values": {"filled_shells": {"Zr 4d": {"electrons_per_atom": 2.6, "centre_eV": null, "lower_mark_eV": null, "upper_mark_eV": -1.0}, "S 3p": {"electrons_per_atom": 4.6, "centre_eV": -2.52, "lower_mark_eV": -4.4, "upper_mark_eV": -0.7}}, "shares_within_0.3_eV_of_the_valence_band_top_percent": {"S 3p": 84, "Zr 4d": 12, "the rest": 3}, "shares_within_0.3_eV_of_the_conduction_band_bottom_percent": {"Zr 4d": 84, "S 3p": 7, "the rest": 8}, "shares_of_the_highest_filled_state_percent": {"S 3p": 93, "Zr 4d": 4, "the rest": 3}, "shares_of_the_lowest_empty_state_percent": {"Zr 4d": 85, "S 3p": 5, "the rest": 10}}, "structure": {"cell": {"a": 5.102, "b": 3.85, "c": 6.597, "beta": 107.95}, "sites": [["Zr", "2e", 0.1395, 0.25, 0.2739], ["S", "2e", 0.725, 0.25, 0.4319], ["S", "2e", 0.7326, 0.25, 0.9337]], "relaxed_in": "r²SCAN", "starting_structure": "a calculated one from the Alexandria database"}, "ground_state": {"method": "r²SCAN", "program": "our DFT code", "energy_above_hull_meV_per_atom": 27, "magnetic_order": "none"}, "notes_on_the_results": {"notes": ["Part of Zr 4d lies far down, among the s bands, which pull its lower mark down to −10.0 eV, and can pull its centre too, which comes out at −3.34 eV, so neither is given as a value.", "The remaining notes are on the crystal's structure and ground state.", "The crystal lies 27 meV per atom above another structure of this formula, one from the Materials Project in space group P-3m1."]}, "run_times": {"this_property": ["Our DFT code, r²SCAN single point with density of states (6 atoms, 140 k-points, 1,620-point k-mesh for the density of states): 12 s on 16 vCPUs (AMD EPYC)."]}}